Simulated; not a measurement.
{"formula": "Ti2(SO4)3", "space_group": "P-1", "property": "vacancy", "of": {"defect": "Ti vacancy", "charge": 0}, "method": {"name": "r²SCAN+U (U = 1.4 eV on Ti) supercell, relaxed in a fixed cell", "program": "dft", "known_error": ""}, "notes": ["Only the neutral defect was calculated, though in a crystal with a gap a charged one may cost less.", "An element's sites are numbered in the order in which the structure lists them.", "The remaining notes are on the crystal's structure and ground state.", "r²SCAN+U can choose the wrong magnetic order, or give one to a crystal that really has none.", "A U can give moments to a compound with one d electron that really has none, as it does the metal SrVO₃, and VO₂, whose ions really pair.", "With a U, an order of the d orbitals can distort a crystal far more than it really does."], "caution": "The crystal's structure or ground state is in some doubt; see the notes after the results.", "structure": {"cell": {"a": 8.4, "b": 8.406, "c": 8.924, "alpha": 62.94, "beta": 62.1, "gamma": 60.76}, "sites": [["Ti", "2i", 0.1438, 0.1425, 0.068], ["Ti", "2i", 0.3526, 0.3543, 0.4474], ["S", "2i", 0.0325, 0.4677, 0.2471], ["S", "2i", 0.2524, 0.9631, 0.7497], ["S", "2i", 0.4512, 0.7551, 0.2557], ["O", "2i", 0.02, 0.62, 0.0794], ["O", "2i", 0.1136, 0.2809, 0.2156], ["O", "2i", 0.1171, 0.893, 0.762], ["O", "2i", 0.1598, 0.4769, 0.3101], ["O", "2i", 0.1601, 0.5143, 0.6202], ["O", "2i", 0.2042, 0.9848, 0.9234], ["O", "2i", 0.2339, 0.1514, 0.6142], ["O", "2i", 0.2622, 0.8891, 0.2363], ["O", "2i", 0.3949, 0.2007, 0.907], ["O", "2i", 0.4511, 0.83, 0.7054], ["O", "2i", 0.465, 0.7685, 0.4083], ["O", "2i", 0.4657, 0.5593, 0.2892]], "relaxed_in": "r²SCAN+U (U = 1.4 eV on Ti)", "starting_structure": "a calculated one from the Materials Project"}, "values": {"formation_energy_with_its_atom_put_in_its_element_eV": null, "element_as": null, "change_of_net_moment_muB": null}, "ground_state": {"method": "r²SCAN+U", "program": "dft", "energy_above_hull_meV_per_atom": 9, "magnetic_order": "ferromagnetic", "kind_of_order_is_decided_in_this_method": false}, "notes_on_the_results": {"notes": ["Its energy isn't settled. It changes how the orbitals are filled over 5.0 Å away, so the supercell has left the crystal's state. In a supercell of 136 atoms that repeats every 12.3 Å, the calculation gave 7.36 eV for the vacancy on Ti2, against Ti's fitted energy. The cell's net moment changed by −4.00 μB. A lone vacancy's energy in this crystal may be very different, so nothing here counts as a value. A learned potential (PET-OMat) gave DFT its first guess. Five further starting structures for DFT, on one of the sites, had a new bond or two between the vacancy's anions, or one anion moved into the empty site. Those gave no clearly lower form.", "The remaining notes are on the crystal's structure and ground state.", "The crystal's relaxation began in space group R-3 with 34 atoms in the primitive cell, and didn't keep that symmetry.", "The magnetic order is undecided, since the lowest states are too close to rank with confidence.", "The gap depends on the order: in r²SCAN+U and on the same k-points, another state, with opposed spins and no net moment, has a gap that is 0.07 eV wider."]}, "run_times": {"this_property": ["The learned potential PET-OMat, relaxations of a supercell with a vacancy (135 atoms, 2 defect positions): 8.6 min on 16 vCPUs (Intel Xeon).", "r²SCAN+U relaxation in a fixed cell, 25 runs (8 k-points, spin-polarised): from 18 min (136 atoms, 14 steps) to 71 min (135 atoms, 32 steps) on 16 vCPUs, summing to 14 h.", "r²SCAN+U single point, 8 runs (spin-polarised): from 30 s (34 atoms, 32 k-points) to 6.3 min (135 atoms, 12 k-points) on 16 vCPUs (Intel Xeon), summing to 35 min.", "r²SCAN+U relaxation in a fixed cell, with its SCF unconverged, 5 runs (135 atoms, 8 k-points, spin-polarised): from 36 min to 4.4 h (4 steps) on 16 vCPUs (Intel Xeon), summing to 10 h.", "r²SCAN+U relaxation in a fixed cell, out of memory, 2 runs (135 atoms, 8 k-points, spin-polarised): 10 to 11 s each on 32 vCPUs (Intel Xeon).", "Together these used 404 vCPU-hours.", "Its runs, timed or not, include those on the perfect crystal, but not any shared ones behind its element's energy."]}}